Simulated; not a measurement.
{"material": "amorphous Sn₅₁Zn₄₉ oxide", "family": "amorphous oxide semiconductors", "design": {"base": "Sn", "second": "Zn", "second_percent": 49, "third": null, "third_percent": 0, "fourth": null, "fourth_percent": 0}, "nominal_atomic_percent": {"O": 60.16, "Sn": 20.32, "Zn": 19.52}, "method": "The learned potential PET-MAD-S 1.6 cooled 6 melts of about 98 atoms (starting temperature 3300 to 3700 K) at 73 to 82 K/ps, with its pressure corrected to DFT's, to 45% of their starting temperature, and then to 300 K in a few ps. r²SCAN+rVV10 then relaxed each glass's atoms and volume at 0 K. Springs kept the hot anions from pairing. So fast a quench leaves more disorder than a real glass has, and the composition may really crystallise or unmix. VASP then calculated the cells in r²SCAN+rVV10 at one k-point, without spin. A cell counts as relaxed if no force is over 0.15 eV/Å. A learned potential proposes how the ions follow a strain or a field, and directions in which it slides are pinned. That can leave one cell's modulus a fifth too high. The moduli are Voigt's averages, an upper bound. Neighbours are counted within 1.32 times the cation's usual distance to its three nearest anions, and their means are over the cations. The mean bond length averages each kind of bond's median. The formation energy is from the elements' crystals and molecules, whose runs had their own cutoff and k-meshes, with no correction. The electrons' responses are plain r²SCAN's. ε∞ is from our DFT code, by perturbation theory on a 3×3×3 mesh, with the cells as VASP had relaxed them. The ions' part of κ is VASP's, with Born charges from a finite field at one k-point. The spectrum is VASP's, of independent electrons on a 3×3×3 mesh, with the empty bands raised by HSE06's shift. Tauc's line is fitted where α is 30,000 to 200,000 per cm, and no gap is given where it ends well below the cells' lowest transitions. The index is at 633 nm, from our DFT code's ε∞, with that spectrum's dispersion.", "check_against_measurements": {"summary": "Against measurements on dense films and bulk glasses of oxides and oxynitrides, this method's mean error, and its root-mean-square error in a change, were: density 1% low and 5% (45 cases); Young's modulus 18% low and 21% (29 cases); index 1% high and 3% (34 cases); dielectric constant κ 3% low and 37% (76 cases); Tauc gap 13% low and 23% (31 cases, and 1 with no value). Over amorphous materials of all sorts, they were 1% high and 2% for 50 bond lengths, and 1% high and 13% for 53 coordination numbers. No formation energy or thermal conductivity was compared. Those cases had ε∞ from VASP's finite field at one k-point, so the index and κ with our DFT code's ε∞ haven't been compared with measurements.", "properties": {"density": {"bar": "met", "least_change_taken_as_resolved": "12%"}, "Young's modulus": {"bar": "missed, with an error in a change of 21% (23% among films), against a bar of 11% and 64% for predicting no change", "least_change_taken_as_resolved": "26%"}, "refractive index": {"bar": "missed, with an error in a change of 4.1% among films, against a bar of 3.5% and 19% for predicting no change", "least_change_taken_as_resolved": "7%"}, "dielectric constant κ": {"bar": "missed, with an error in a change of 37% (45% among films), against a bar of 15% and 90% for predicting no change", "least_change_taken_as_resolved": "57%"}, "mean bond length": {"bar": "missed, with an error in a change of 2.7% among films, against a bar of 2% and 22% for predicting no change", "least_change_taken_as_resolved": "4%"}, "mean coordination number": {"bar": "missed, with an error in a change of 13% (15% among films), against a bar of 10% and 69% for predicting no change", "least_change_taken_as_resolved": "17%"}}}, "density_g_per_cm3": {"mean": 6.229, "standard_error": 0.02, "cells": 6}, "youngs_modulus_gpa": {"mean": 118.491, "standard_error": 2.224, "cells": 6}, "refractive_index": {"mean": 2.116, "standard_error": 0.007, "cells": 4}, "static_dielectric_constant": {"mean": 13.791, "standard_error": 0.247, "cells": 4}, "mean_coordination": {"mean": 5.149, "standard_error": 0.033, "cells": 6}, "mean_bond_length_angstrom": {"mean": 2.038, "standard_error": 0.002, "cells": 6}, "formation_energy_ev_per_atom": {"mean": -1.693, "standard_error": 0.003, "cells": 6}, "reuss_lower_bound_on_youngs_modulus_gpa": 106.398, "neighbours": {"O": {"Sn": {"number": 1.972, "median_distance_angstrom": 2.066}, "Zn": {"number": 1.437, "median_distance_angstrom": 1.999}}, "Sn": {"O": {"number": 5.833, "median_distance_angstrom": 2.066}}, "Zn": {"O": {"number": 4.435, "median_distance_angstrom": 1.999}}}, "notes_on_the_results": {"remarks": ["HSE06's highest filled and lowest empty levels at Γ, which may be a defect's, lie 2.28, 2.42, 2.31, 2.37 eV apart in the cells. It puts the six levels on each side of the gap 1.20 eV further apart, on average, than r²SCAN does.", "No Tauc gap is given, since the fitted line ends below the cells' lowest transitions.", "The cells' own indices are 2.136, 2.116, 2.109, 2.105, and those cells' mean density is 6.215 g/cm³."]}, "run_times": ["r²SCAN response to a field in our DFT code, 4 runs (98 to 100 atoms): 26 to 33 s each on one H100."]}